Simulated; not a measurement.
{"series": "Sb on In's site in InP, at each charge, as a scatterer of heat", "what_changes": "the charge", "about": "These values are gathered from the members' own records, and the series may have further members that aren't given here. A pair of members is compared in the methods that have both. The methods disagree on it if two put it in opposite orders, each by more than any stated margin, and it's otherwise too close to tell if one is within that margin. Signs are counted likewise. A percentage is null where the mean size is within the margin. Agreement between methods doesn't show that they're right.", "quantities": [{"quantity": "the thermal resistivity that 1e20 defects per cm³ add at 300 K, in m K/kW", "methods_and_checks": ["Each value is from VASP's force constants in that method, our T-matrix for one defect, and phono3py's Boltzmann equation, with our own sum over the three lowest branches. HSE06 and PBEsol take part of their force constants from r²SCAN, so the three aren't independent. Scattering by free carriers is left out, and for dopants that give them the measured added resistivity is typically four times r²SCAN's. For other impurities r²SCAN's is typically off by a factor of 1.6, either way. Both missed our pass mark of 1.5. Defects nearly always lower the conductivity, so the tally of signs says little here."], "members": [{"member": "a charge of +2", "r²SCAN": 8.93, "HSE06": 8.26, "PBEsol": 9.96}, {"member": "a charge of +1", "note": "It's rough in HSE06, for a reason that its own record gives.", "r²SCAN": 33.1, "HSE06": 31.9, "PBEsol": 28.4}, {"member": "a charge of 0", "note": "It's rough in HSE06 and PBEsol, for a reason that its own record gives.", "r²SCAN": 43.6, "HSE06": 42.9, "PBEsol": 44.5}], "agreement": {"all methods": {"on_each_member's_sign": {"agree": 3, "disagree": 0}, "on_each_pair's_order": {"agree": 3, "disagree": 0}}, "HSE06 against r²SCAN": {"on_each_member's_sign": {"agree": 3, "disagree": 0}, "on_each_pair's_order": {"agree": 3, "disagree": 0}, "mean_difference": -0.857, "mean_absolute_difference_as_percent_of_the_mean_size": 3.0, "mean_absolute_difference_in_changes_between_members_as_percent_of_their_mean_size": 1.5}, "PBEsol against r²SCAN": {"on_each_member's_sign": {"agree": 3, "disagree": 0}, "on_each_pair's_order": {"agree": 3, "disagree": 0}, "mean_difference": -0.923, "mean_absolute_difference_as_percent_of_the_mean_size": 7.7, "mean_absolute_difference_in_changes_between_members_as_percent_of_their_mean_size": 16.5}}}, {"quantity": "the fall in the conductivity, as a mean over directions, at 300 K with 1e20 defects per cm³, in per cent", "methods_and_checks": ["Each value is from VASP's force constants in that method, our T-matrix for one defect, and phono3py's Boltzmann equation, with our own sum over the three lowest branches. HSE06 and PBEsol take part of their force constants from r²SCAN, so the three aren't independent. Scattering by free carriers is left out, and for dopants that give them the measured added resistivity is typically four times r²SCAN's. For other impurities r²SCAN's is typically off by a factor of 1.6, either way. Both missed our pass mark of 1.5. Defects nearly always lower the conductivity, so the tally of signs says little here."], "members": [{"member": "a charge of +2", "r²SCAN": 36.2, "HSE06": 36.7, "PBEsol": 34.3}, {"member": "a charge of +1", "note": "It's rough in HSE06, for a reason that its own record gives.", "r²SCAN": 67.7, "HSE06": 69.1, "PBEsol": 59.8}, {"member": "a charge of 0", "note": "It's rough in HSE06 and PBEsol, for a reason that its own record gives.", "r²SCAN": 73.5, "HSE06": 75.1, "PBEsol": 70.0}], "agreement": {"margin": 1.0, "all methods": {"on_each_member's_sign": {"agree": 3, "disagree": 0}, "on_each_pair's_order": {"agree": 3, "disagree": 0}}, "HSE06 against r²SCAN": {"on_each_member's_sign": {"agree": 3, "disagree": 0}, "on_each_pair's_order": {"agree": 3, "disagree": 0}, "mean_difference": 1.17, "mean_absolute_difference_as_percent_of_the_mean_size": 2.0, "mean_absolute_difference_in_changes_between_members_as_percent_of_their_mean_size": 2.9}, "PBEsol against r²SCAN": {"on_each_member's_sign": {"agree": 3, "disagree": 0}, "on_each_pair's_order": {"agree": 3, "disagree": 0}, "mean_difference": -4.43, "mean_absolute_difference_as_percent_of_the_mean_size": 7.5, "mean_absolute_difference_in_changes_between_members_as_percent_of_their_mean_size": 16.1}}}, {"quantity": "the guest's mean stiffness against being moved alone, as a change in per cent from that of the atom that it replaces", "methods_and_checks": ["Each value is from VASP's force constants in that method, our T-matrix for one defect, and phono3py's Boltzmann equation, with our own sum over the three lowest branches. HSE06 and PBEsol take part of their force constants from r²SCAN, so the three aren't independent. Scattering by free carriers is left out, and for dopants that give them the measured added resistivity is typically four times r²SCAN's. For other impurities r²SCAN's is typically off by a factor of 1.6, either way. Both missed our pass mark of 1.5."], "members": [{"member": "a charge of +2", "r²SCAN": 26.0, "HSE06": 34.0, "PBEsol": 25.0}, {"member": "a charge of +1", "note": "It's rough in HSE06, for a reason that its own record gives.", "r²SCAN": -3.0, "HSE06": 2.0, "PBEsol": 1.0}, {"member": "a charge of 0", "note": "It's rough in HSE06 and PBEsol, for a reason that its own record gives.", "r²SCAN": -18.0, "HSE06": -15.0, "PBEsol": -14.0}], "agreement": {"margin": 2.0, "all methods": {"on_each_member's_sign": {"agree": 2, "disagree": 0, "too_close_to_tell": 1}, "on_each_pair's_order": {"agree": 3, "disagree": 0}}, "HSE06 against r²SCAN": {"on_each_member's_sign": {"agree": 2, "disagree": 0, "too_close_to_tell": 1}, "on_each_pair's_order": {"agree": 3, "disagree": 0}, "mean_difference": 5.33, "mean_absolute_difference_as_percent_of_the_mean_size": 34.0, "mean_absolute_difference_in_changes_between_members_as_percent_of_their_mean_size": 11.4}, "PBEsol against r²SCAN": {"on_each_member's_sign": {"agree": 2, "disagree": 0, "too_close_to_tell": 1}, "on_each_pair's_order": {"agree": 3, "disagree": 0}, "mean_difference": 2.33, "mean_absolute_difference_as_percent_of_the_mean_size": 19.1, "mean_absolute_difference_in_changes_between_members_as_percent_of_their_mean_size": 11.4}}}]}